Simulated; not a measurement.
{"formula": "Ra2LuIrO6", "space_group": "Fm-3m", "property": "orbital make-up of the electronic states", "method": {"name": "r²SCAN, with Löwdin's projections of the states", "program": "our DFT code", "known_error": "In our tests on 61 crystals, our DFT code and VASP agreed within 0.05 eV on a centre and 1 point on a share nine times in ten, but another choice of orbitals often changes a share by 10 to 60% of itself, and typically moves a centre by 0.1 eV, or by 0.3 for an early metal's d and 0.7 for a metal's p."}, "notes": ["Our DFT code projects the states on free atoms' orbitals, made orthogonal by Löwdin's method, and our own script averages over energy, so counts and shares are approximate.", "A shell's centre is the mean energy of the middle 80% of its filled states, over all its element's atoms, and its marks are the means around their 10% and 90% points. Its count includes its share of the bonds, so a formally empty shell has one too.", "What a shell has below the lowest energy that is counted, as in the 2s bands of N, O and F, is left out, so its count can be short.", "Energies are from the Fermi level, and states are counted down to −12 eV. A shell may have gaps between its marks, so its centre is a mean and needn't be a level. Weight in a distant band can pull a mark far out, and the centre too.", "Densities of states are of both spins, and are converged to about 5%, except beside narrow peaks and in dips. Those at the Fermi level are averaged over about 0.1 eV, so beside a steep edge they take in its tail.", "The rest of the states lies in shells that aren't named, such as most elements' outer s, or in no orbital, as between the atoms. Most metals' empty p shells aren't projected on, so their neighbours' counts and shares take in part of that weight.", "The empty d shell of Ra is projected on for the shares, and not for the counts.", "The d shells of Ra and Lu are wide enough to take in part of the neighbours' states, so their weight in the filled states and at the Fermi level can be too high.", "r²SCAN puts Lu's filled 4f levels too high, so their centre is too shallow.", "These states are calculated without spin–orbit coupling, which would split Ir 5d and Lu 4f.", "The remaining notes are on the crystal's structure and ground state.", "Nearly all the compounds of Ra from which the hull is built are copies of like elements' compounds, so a missing competing phase is likelier than usual.", "Without a U, r²SCAN can turn an insulating oxide or halide with moments into a metal.", "The magnetic orders were compared without spin–orbit coupling, which is strong on Ir, and can change which is lowest.", "r²SCAN can give a metal moments that are too large, or that the real one lacks, and can choose the wrong order."], "caution": "The crystal's structure or ground state is in some doubt; see the notes after the results.", "structure": {"cell": {"a": 8.374}, "sites": [["Ra", "8c", 0.25, 0.25, 0.25], ["Lu", "4a", 0, 0, 0], ["Ir", "4b", 0.5, 0.5, 0.5], ["O", "24e", 0.2629, 0, 0]], "relaxed_in": "r²SCAN", "starting_structure": "a guess, made by putting other elements into another crystal's structure, with its cell estimated from like compounds, by learned potentials and a fit to DFT's volumes"}, "values": {"filled_shells": {"Lu 5d": {"electrons_per_atom": 1.4, "centre_eV": -4.24, "lower_mark_eV": -9.0, "upper_mark_eV": -1.6}, "Lu 4f": {"electrons_per_atom": 14.0, "centre_eV": -3.37, "lower_mark_eV": -3.7, "upper_mark_eV": -2.8}, "Ir 5d": {"electrons_per_atom": 6.4, "centre_eV": -4.54, "lower_mark_eV": -6.7, "upper_mark_eV": -0.5}, "O 2p": {"electrons_per_atom": 5.1, "centre_eV": -3.52, "lower_mark_eV": -6.3, "upper_mark_eV": -1.7}}, "states_at_the_fermi_level_per_eV_per_atom": 0.3, "mean_states_per_eV_per_atom_in_ranges_from_the_fermi_level": {"−1.5 to 0 eV": 0.26, "−0.3 to 0 eV": 0.23, "0 to 0.3 eV": 0.43, "0 to 1.5 eV": 0.13}, "shares_at_the_fermi_level_percent": {"Ir 5d": 53, "O 2p": 37, "Lu 5d": 3, "Ra 6d": 3, "Lu 4f": 1, "the rest": 3}, "states_at_the_fermi_level_per_eV_per_atom_of_its_element": {"Ra 6d": 0.047, "Lu 5d": 0.099, "Lu 4f": 0.017, "Ir 5d": 1.59, "O 2p": 0.18}}, "ground_state": {"method": "r²SCAN", "program": "our DFT code", "energy_above_hull_meV_per_atom": 0, "magnetic_order": "ferromagnetic"}, "notes_on_the_results": {"notes": ["Within 1.5 eV of the Fermi level the density of states, per eV and atom and averaged over about 0.1 eV, is highest (0.61) at −0.70 eV. It stays above half of that from −0.88 to −0.53 eV. Within 1.5 eV of the Fermi level it is lowest (0.000) at the upper end of that range.", "The remaining notes are on the crystal's structure and ground state.", "The Ir ions lie on a symmetry axis and, by a rough count from the net moment, may have their d level partly filled. Uniform strains that split it led to no clearly lower state, but no run started from a Jahn–Teller distortion that alternates from ion to ion. So r²SCAN could have missed a gap that needs such a distortion, or an order of the orbitals or charges.", "By the formula's charges, its Ir has four 5d electrons, and in an octahedron spin–orbit coupling usually leaves such an ion with no moment (J = 0). So the real crystal may well have no moments on Ir, and no order of them. In our tests K₂OsBr₆ and Ba₂YIrO₆ kept their moments even with the coupling, though both are really non-magnetic (Warzanowski et al., doi:10.1103/PhysRevB.108.125120, 2023; and Hammerath et al., arXiv:1707.06027, 2017)."]}, "run_times": {"this_property": ["Our DFT code, r²SCAN single point with density of states, 2 runs (10 atoms, 8×8×8 k-mesh, 14×14×14 k-mesh for the density of states, spin-polarised): 27 s each on 16 vCPUs (Intel Xeon).", "Of these, the runs added for the analysis of the shells (methods run: r²SCAN) used 7.2 vCPU-minutes.", "Of these, the runs added for the analysis of the Fermi level (methods run: r²SCAN) used 7.2 vCPU-minutes.", "A calculation may also rest on runs that weren't added for it."]}}